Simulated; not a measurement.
{"formula": "La2IrSn4", "space_group": "Amm2", "property": "Mössbauer parameters", "of": {"nucleus": "119Sn"}, "method": {"name": "r²SCAN", "program": "dft", "known_error": "In our tests its isomer shifts missed 27 measured ones by 0.12 mm/s on average, and its splittings were typically a quarter off, and too large for tin(II)."}, "notes": ["The parameters are for atoms at rest. Velocities are for the γ ray of 23.87 keV. The splitting has the sign of eQVzz, for the excited level's tabulated quadrupole moment Q of −132 mb (Stone, IAEA, INDC(NDS)-0833, 2021). A site's number counts its element's sites in the structure's order.", "The isomer shift is against CaSnO₃ or SnO₂, from the density at the nucleus by a straight line that is fitted to the measured shifts of 27 sites. How well it ranks similar crystals hasn't been tested.", "Spin–orbit coupling is left out, which can move the gradients at and beside Ir and Sn. In our tests it moved some heavy elements' by next to nothing, and Bi's in Bi₂Se₃ by over half."], "values": {"sites": {"Sn1": {"isomer_shift_mm_per_s": 1.94, "quadrupole_splitting_mm_per_s": -2.32, "Vzz_1e21_V_per_m2": 27.5, "asymmetry": 0.34, "Vzz_axis": "along a"}, "Sn2": {"isomer_shift_mm_per_s": 1.85, "quadrupole_splitting_mm_per_s": -0.76, "Vzz_1e21_V_per_m2": 9.17, "asymmetry": 0.02, "Vzz_axis": "along a"}, "Sn3": {"isomer_shift_mm_per_s": 2.24, "quadrupole_splitting_mm_per_s": 1.47, "Vzz_1e21_V_per_m2": -17.5, "asymmetry": 0.28, "Vzz_axis": "along b"}, "Sn4": {"isomer_shift_mm_per_s": 1.95, "quadrupole_splitting_mm_per_s": -2.45, "Vzz_1e21_V_per_m2": 29.4, "asymmetry": 0.2, "Vzz_axis": "along b"}}, "mean_isomer_shift_mm_per_s": 1.99}, "structure": {"cell": {"a": 4.593, "b": 4.624, "c": 17.909}, "sites": [["La", "2a", 0, 0, 0], ["La", "2b", 0.5, 0, 0.2148], ["Ir", "2a", 0, 0, 0.7945], ["Sn", "2a", 0, 0, 0.367], ["Sn", "2a", 0, 0, 0.6506], ["Sn", "2b", 0.5, 0, 0.5475], ["Sn", "2b", 0.5, 0, 0.8664]], "relaxed_in": "r²SCAN", "starting_structure": "a calculated one from the Materials Project"}, "ground_state": {"method": "r²SCAN", "program": "dft", "energy_above_hull_meV_per_atom": 50, "magnetic_order": "none"}, "notes_on_the_results": {"notes": ["By Löwdin's projections, Sn1's valence shell holds 1.41 s and 2.70 p electrons, of which the p orbital along the axis of Vzz holds 0.74 electrons, and the two across it 0.98 each on average; Sn3's valence shell holds 1.45 s and 2.73 p electrons, of which the p orbital along the axis of Vzz holds 1.07 electrons, and the two across it 0.83 each on average; Sn4's valence shell holds 1.41 s and 2.69 p electrons, of which the p orbital along the axis of Vzz holds 0.73 electrons, and the two across it 0.98 each on average. These counts move charge from anions to cations, so they compare only between sites with like neighbours, and to about 0.03 electron. In our tests such counts followed large changes of a gradient, but not always those of about 10%. In a few test crystals an s electron was worth about +3.6 mm/s of shift, and a p electron −0.4.", "The remaining notes are on the crystal's structure and ground state.", "The crystal lies 50 meV per atom above another structure of this formula, one built by analogy in space group Pnma."]}, "run_times": {"this_property": ["r²SCAN single point with electric field gradients, 2 runs (7 atoms): 17 s (1,008 k-points) and 35 s (2,160 k-points) on 16 vCPUs (AMD EPYC).", "r²SCAN single point (7 atoms, 448 k-points): 52 s on 4 vCPUs (Intel Xeon).", "Together these used 17 vCPU-minutes."]}}